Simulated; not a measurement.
{"formula": "YMnTeO6", "space_group": "C2/c", "property": "lattice thermal conductivity", "of": {"temperature_K": 300}, "method": {"name": "the phonons' Boltzmann equation with three-phonon, four-phonon and isotope scattering but none by spins, and wave-like tunnelling between branches, on forces from r²SCAN+U", "program": "The DFT code, phono3py 4.13 and FourPhonon 1.3, with our own scripts for the force constants", "known_error": "In our test of r²SCAN near 300 K on 44 crystals that are bonded in three dimensions, it lay typically 13% above single crystals' measured values and 50% above polycrystals', and one in ten was off by a factor of 2. None of those was a metal or a magnet, or held hydrogen."}, "notes": ["The crystal is taken as perfectly ordered, and any mixing of its elements on one kind of site, as in a solid solution, would usually lower the conductivity, and greatly if their masses differ widely.", "The conductivity is a mean over directions, for the perfect lattice as it is at 0 K, whether or not that survives to this temperature.", "The force constants were fitted to the forces in 40 randomly displaced supercells, with Born charges found by perturbation theory with PBEsol+U, on the crystal as relaxed in that, with a U of 3.9 eV on Mn.", "The forces are those of the antiferromagnetic state that was calculated, at 0 K. Heat that the spins carry is left out, and so is their scattering of phonons. That scattering would lower the lattice's part, above all where the spins are disordered. In our test at 300 K, MnF₂, MnO and MnTe, and NiO and Fe₂O₃ with a U, came out at 0.7 to 1.4 times their measured conductivities, but Cr₂O₃ at 3.4 times.", "The strongest bonds set the cubic forces' share, which says little of a loosely held atom.", "The carriers' medians are weighted by the heat that each mode carries, and that of the free path needn't be the product of the other two. These medians follow whichever modes still carry the heat, so more scattering can raise them.", "Branches are counted from the lowest at each wavevector.", "The phonons' mesh has 350 wavevectors, and a listed mode's share of the heat is that of all its equivalent wavevectors together. The modes nearest Γ also stand for the longer waves that the mesh misses, so their shares, and those of the lowest frequencies, depend on the mesh.", "Tunnelling between branches is in the conductivity, and is left out of the shares of the heat and of the medians.", "The heat capacity and the diffusivity too are the vibrations' alone.", "Wavevectors q are in the reciprocal axes of the conventional cell. After ≡ comes the shortest equivalent one.", "The values leave out spin–orbit coupling.", "The remaining notes are on the crystal's structure and ground state.", "In our tests on oxides, the gap in r²SCAN with a U missed measured ones by 0.5 eV on average, and was about as often too wide as too narrow.", "r²SCAN+U can choose the wrong magnetic order, or give one to a crystal that really has none.", "With a U, an order of the d orbitals can distort a crystal far more than it really does."], "values": {"conductivity_W_per_m_K": 8.0, "conductivity_by_axis_W_per_m_K": {"a": 8.4, "b": 8.7, "c": 6.8}, "isotopically_pure_conductivity_W_per_m_K": 8.0, "conductivity_in_100_nm_grains_W_per_m_K": 5.4, "conductivity_by_axis_within_one_100_nm_grain_W_per_m_K": {"a": 5.9, "b": 5.7, "c": 4.6}, "frequency_below_which_heat_is_carried_in_100_nm_grains_cm-1": {"50%": 89, "90%": 230}, "percent_of_heat_by_the_lowest_three_branches_in_100_nm_grains": 56, "lattice_thermal_diffusivity_mm2_per_s": 3.2, "isochoric_heat_capacity_MJ_per_m3_K": 2.48, "heat_carriers": {"median_free_path_nm": 36, "median_speed_km_per_s": 3.3, "median_lifetime_ps": 10, "percent_of_heat_capacity_that_carries_half_the_heat": 1.1}, "frequency_below_which_heat_is_carried_cm-1": {"50%": 74, "90%": 178}, "percent_of_heat_by_frequency_cm-1": {"0 to 50": 23, "50 to 100": 46, "100 to 150": 18, "150 to 200": 4, "200 to 250": 2, "250 to 300": 1, "over 300": 5}, "percent_of_heat_by_branch": {"1": 22, "2": 21, "3": 24, "4": 7, "5": 7, "6": 4, "7 to 54": 15}, "modes_that_carry_the_most_heat": [{"branch": 3, "at": "q = (0, 1/5, 0)", "equivalent_wavevectors": 2, "frequency_cm-1": 56, "speed_km_per_s": 7.1, "lifetime_ps": 34, "percent_of_heat": 4.2}, {"branch": 3, "at": "q = (0, 0, 1/5)", "equivalent_wavevectors": 2, "frequency_cm-1": 40, "speed_km_per_s": 5.7, "lifetime_ps": 53, "percent_of_heat": 3.5}, {"branch": 3, "at": "q = (1/7, 0, 0)", "equivalent_wavevectors": 2, "frequency_cm-1": 61, "speed_km_per_s": 6.6, "lifetime_ps": 21, "percent_of_heat": 2.7}, {"branch": 1, "at": "q = (0, 1/5, 1/5)", "equivalent_wavevectors": 4, "frequency_cm-1": 34, "speed_km_per_s": 3.5, "lifetime_ps": 50, "percent_of_heat": 2.5}, {"branch": 3, "at": "q = (1/7, 1/5, 0)", "equivalent_wavevectors": 4, "frequency_cm-1": 79, "speed_km_per_s": 6.3, "lifetime_ps": 13, "percent_of_heat": 2.3}, {"branch": 3, "at": "q = (0, 1/5, 1/5)", "equivalent_wavevectors": 4, "frequency_cm-1": 69, "speed_km_per_s": 6.4, "lifetime_ps": 14, "percent_of_heat": 2.3}, {"branch": 2, "at": "q = (0, 1/5, 1/5)", "equivalent_wavevectors": 4, "frequency_cm-1": 36, "speed_km_per_s": 4.1, "lifetime_ps": 24, "percent_of_heat": 1.6}, {"branch": 1, "at": "q = (1/7, 1/5, 0)", "equivalent_wavevectors": 4, "frequency_cm-1": 40, "speed_km_per_s": 3.4, "lifetime_ps": 31, "percent_of_heat": 1.6}], "heat_capacity_weighted_anharmonic_linewidth_percent_of_frequency": 1.4, "cubic_forces_at_classical_thermal_displacements_percent_of_harmonic": 14, "four_phonon_percent_of_heat_carrying_phonons_scattering": 3, "tunnelling_percent_of_conductivity": 5}, "structure": {"cell": {"a": 5.283, "b": 8.736, "c": 9.715, "beta": 91.46}, "sites": [["Y", "4a", 0, 0, 0], ["Mn", "4e", 0, 0.3294, 0.25], ["Te", "4e", 0, 0.6665, 0.25], ["O", "8f", 0.1361, 0.4978, 0.3592], ["O", "8f", 0.1565, 0.1881, 0.8679], ["O", "8f", 0.1889, 0.1737, 0.3541]], "relaxed_in": "r²SCAN+U (U = 1.7 eV on Mn)", "starting_structure": "a calculated one from the Open Quantum Materials Database"}, "ground_state": {"method": "r²SCAN+U", "program": "dft", "energy_above_hull_meV_per_atom": 0, "magnetic_order": "antiferromagnetic"}, "notes_on_the_results": {"notes": ["The conductivity would be 3% higher without four-phonon scattering, and 1% higher in the relaxation-time approximation.", "Our own correction for the longest sound waves, which phono3py's mesh samples poorly, gives 14% of the conductivity.", "The grains' walls are taken to scatter every phonon. The conductivity in grains includes 0.37 W/(m K) of tunnelling, which was calculated again with the walls' scattering added to the modes' widths. The values by axis within one grain include tunnelling.", "Tunnelling isn't calculated again for the mean values without four-phonon scattering and with one isotope of each element, but is held at 0.37 W/(m K).", "By the fitted force constants, the lowest optical mode at Γ is 103 cm⁻¹, moving the atoms mostly along a, with 48% of its kinetic energy on Te, 28% on O and 24% on Mn; and the lowest mode of the waves that double the cell, at the zone-boundary point q = (1, 0, 0) ≡ (0, 1, 0), is 53 cm⁻¹, with 42% of its kinetic energy on Y, 32% on Te, 15% on O and 10% on Mn. A mode can be low because its atoms are heavy, so these shares needn't show which atom is held most loosely.", "A separate calculation of its harmonic spectrum, by frozen waves, found no imaginary mode at its own wavevectors.", "The remaining notes are on the crystal's structure and ground state.", "The crystal's relaxation began in space group P-31c with 18 atoms in the primitive cell, and didn't keep that symmetry."]}, "run_times": {"this_property": ["Drawing of randomly displaced supercells: 3 s on 4 vCPUs (AMD EPYC).", "r²SCAN+U single point, 44 runs (spin-polarised): from 52 s (108 atoms, 6 k-points) to 5.4 min (180 atoms, 9 k-points) on 16 vCPUs (AMD EPYC), summing to 80 min.", "PBEsol+U single point, 2 runs (36 atoms, 24 k-points, spin-polarised): 27 to 36 s each on 4 vCPUs (AMD EPYC).", "PBEsol+U single point (36 atoms, 90 k-points, spin-polarised): 27 s on 16 vCPUs (AMD EPYC).", "PBEsol+U search for the lowest filling of the orbitals (36 atoms, 6 k-points, spin-polarised, light settings): 12 s on 4 vCPUs (AMD EPYC).", "PBEsol+U relaxation (36 atoms, 24 k-points, spin-polarised, 7 steps): 32 s on 16 vCPUs (AMD EPYC).", "PBEsol+U single point with band energies, 3 runs (36 atoms, 90 k-points, spin-polarised): from 42 s (bands at 34 k-points) to 54 s (bands at 47 k-points) on 16 vCPUs (AMD EPYC), summing to 2.4 min.", "PBEsol+U DFPT permittivity and Born charges with their ground state (36 atoms, 45 k-points, further k-points of its own for the field's response, spin-polarised): 2.9 min on 16 vCPUs (AMD EPYC).", "phono3py and FourPhonon, phonon Boltzmann transport with three-phonon scattering and randomly sampled four-phonon processes, after a fit of force constants to given forces (18 atoms, 350 three-phonon q-points): 5.1 min on 16 vCPUs (AMD EPYC).", "Together these used 24 vCPU-hours."]}}